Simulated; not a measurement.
{"film": "amorphous SiOCN with 11% H", "gas": "CH₄", "method": "Plane-wave PAW DFT in VASP 6.6.1, at Γ, in fixed periodic cells with one neutral molecule or atom of the gas. The learned potential PET-MAD-S 1.6, with D3, proposed the sites and paths, and chose the optimiser's steps. Any structure here was then relaxed on r²SCAN+rVV10's own forces, with a cutoff of 400 eV and VASP's standard PAW datasets for most non-metals. Those settings also gave the vibrations, and leave multiple bonds such as N₂'s about 1% too long. Energies are single points at those structures, with more accurate datasets and a cutoff of 600 eV, in r²SCAN+rVV10, rev-vdW-DF2, PBE0-D3(BJ) and r²SCAN. The last lacks long-range dispersion, and any of them may prefer another site or path than the first's. Spin is assumed to be absent. Energies have no zero-point or thermal term, unless they say so.", "cells": "The film is modelled by 5 periodic cells, with no surface, which were chosen from 12 for a low energy and a wide gap. Each was built from chosen groups, with no dangling bond, by Wooten, Winer and Weaire's bond switching on our own rough springs, at a chosen 2.25 g/cm³, so its chemistry is assumed, and a deposited film has more defects. The learned potential PET-MAD-S 1.6 then relaxed each, with or without a brief anneal, and kept whichever of 40 or more local disturbances lowered it, and r²SCAN+rVV10 relaxed it to zero stress. This case tried 5 of them, with their atoms relaxed again in VASP.", "check_against_measurements": "This case has no verdict of its own. r²SCAN+rVV10's medians, with zero-point energy, were compared with measurements by marks that were set beforehand. Plain, melt-quenched amorphous SiO₂ passes, against silica glass. For He, Ne, H₂, O₂, Ar and N₂ the barriers to diffusion are off by 0.11 eV (14%) on average, and the permeabilities, at 200 to 1,000 °C, by a factor of 5. With Kr too, the permeabilities' activation energies are off by 0.16 eV (19%). Ar's barriers are too high, and O₂'s and N₂'s too low. SiO₂ of ordinary density that was built by bond switching is too open: its permeabilities are about 30 times too high, and their activation energies just miss their mark of 25%. A looser set of four barriers to diffusion, whose real films may differ from these cells, is off by 44%, and misses its mark of 35%. He's in amorphous ZrSiO₄ is within 1%, and water's is too low by under 10% in SiO₂ and by about a quarter in porous SiCOH, but H₂'s in hydrogenated carbon is six times too high. Against membranes that probably have pores or defects, with no mark, the activation energies of He and H₂ in SiC:H are six to eight times too high, and in the most methylated SiCOH, He's is about 20% too high and CO₂'s a third of the measured one. So a deposited film may pass a gas far more easily than these cells do.", "known_errors": "These are of the barrier to permeation in r²SCAN+rVV10, with percentages of the values' mean size. A case's cells scatter by 0.42 eV (37%) on average, as a standard deviation, so a median of five is itself rough. In cells of 22 films, nearly all of light elements, eight k-points or single points in a second code (our DFT code) each moved it by under 0.01 eV (under 1%) on average. Relaxing at the final settings moved it by 0.02 eV (1%), mostly through one cell that fell by a fifth. In the learned potential, eight copies of the cell with one molecule lowered it by 0.04 eV (3%) on average, and by up to 0.12 eV, in the 20 that converged. A harder search from another seed gave the same value, to 0.03 eV, in 24 of 28 cells, a lower one in two, a higher one in one, and no path in one. ", "film_alone": {"atoms_in_a_cell": {"Si": 40, "O": 40, "N": 18, "C": 10, "H": 14}, "density_g_per_cm3": 2.34, "median_gap_at_Γ_eV": {"r²SCAN+rVV10": 4.68, "rev-vdW-DF2": 4.05, "PBE0-D3(BJ)": 6.46, "r²SCAN": 4.78}}, "definitions": "A cell's path is the lowest that was found on which the gas can go on without end, in any one direction, through the periodic film. A window is a narrow place between two voids, and a top is a maximum of the energy along a path. The barrier to permeation is the highest top's energy minus the free gas's, and is negative where the whole path lies below that. The barrier to diffusion is that top's energy minus the cell's lowest site's, for a gas that has come to equilibrium among the sites. The gas has to stay whole, with no new covalent bond, though it may bind to a metal's ion, and H₂O, NH₃, HF and H₂ to any cation. Nothing here includes pinholes, cracks, grain boundaries, pores wider than a cell or transport after a reaction, any of which can carry far more in a real film. The potential searched the windows, dropping any hop in which the gas reacts, and it alone shows that a path joins up. DFT converged those of its tops that could be the highest, and their rivals, and then relaxed to both sides of the highest. A ring is a loop of the film's bonds at that top. The gas is followed in straight lines from the top to the minima on both sides, and may cross the smallest ring well before or after the top, which counts only if that ring is still whole. A larger ring is also named if one was found around the gas at the top. A top's lowest vibration is taken for the one along the path, and is left out. The gas's vibrations are harmonic, with the film held. One whose force constant is negative or under 0.05 eV/Å² is listed as soft, and is raised to that wherever it's used. The film's strain energy is that of its atoms as they stand, with the gas taken away, minus the relaxed film's. Two of the film's atoms count as bonded up to 0.33 Å beyond their covalent radii's sum, but not a metal to a metal, Si or Ge, nor two cations that only share an edge. A bond is listed as broken or made only if their distance also changes by more than 0.5 Å.", "cells_with_a_value": 5, "median_barrier_to_permeation_eV": {"r²SCAN+rVV10": 1.24, "rev-vdW-DF2": 1.41, "PBE0-D3(BJ)": 1.13, "r²SCAN": 1.52}, "methods_with_dispersion_agree_on_that": {"on_the_sign": true, "spread_eV": 0.28, "as_a_percent_of_r²SCAN+rVV10's": 23}, "median_barrier_to_diffusion_eV": {"r²SCAN+rVV10": 1.62, "rev-vdW-DF2": 1.78, "PBE0-D3(BJ)": 1.53, "r²SCAN": 1.64}, "r²SCAN+rVV10's_medians_with_the_gas's_zero-point_energy_eV": {"permeation": 1.38, "diffusion": 1.71}, "rough_permeability": {"about": "By transition-state theory at each cell's highest top alone: (kT/h) × (q_top/q_gas) × exp(−E/kT) × L²/(3V) ÷ RT. E is the barrier to permeation with no zero-point energy, L the path's repeat and V the cell's volume. q_top is the partition function of the gas's vibrations there, less the lowest, and q_gas the free ideal gas's in a unit volume, both from the bottoms of their wells. Every method takes r²SCAN+rVV10's vibrations. For a dilute gas, the flux through a film is this times the difference in pressure, divided by the thickness. It leaves out other paths and tops, tunnelling, the film's own motion and any change in the film on heating. It's therefore uncertain by a power of ten at best, and by many where the barrier is high, the film is cold or the cells differ. At 25 °C the median cell's lowest site would be half full at about 1e5 Pa, above which the gas isn't dilute and this may not hold.", "median_log10_of_mol_per_m_s_Pa": {"25 °C": {"r²SCAN+rVV10": -38.1, "rev-vdW-DF2": -41.0, "PBE0-D3(BJ)": -36.2, "r²SCAN": -42.8}, "200 °C": {"r²SCAN+rVV10": -29.7, "rev-vdW-DF2": -31.5, "PBE0-D3(BJ)": -28.4, "r²SCAN": -32.6}, "400 °C": {"r²SCAN+rVV10": -25.3, "rev-vdW-DF2": -26.6, "PBE0-D3(BJ)": -24.4, "r²SCAN": -27.4}}, "r²SCAN+rVV10's_in_each_cell": {"25 °C": [-26.1, -38.1, -42.7, -22.1, -68.7], "200 °C": [-22.1, -29.7, -32.6, -19.5, -49.1], "400 °C": [-20.0, -25.3, -27.4, -18.1, -39.2]}}, "by_cell": {"cell 1": {"search": "The potential tried 71 windows and relaxed 14 hops among 19 sites, in 16,967 force calls. The path repeats after 11.7 Å. DFT was run at 1 of its 4 tops, and at 1 of rival paths.", "highest_top": {"energy_above_the_free_gas_eV": {"r²SCAN+rVV10": 0.54, "rev-vdW-DF2": 0.64, "PBE0-D3(BJ)": 0.51, "r²SCAN": 0.82}, "r²SCAN+rVV10": {"it_is": "a converged saddle", "zero-point_energy_above_the_free_gas's_eV": 0.12, "gas's_wavenumbers_per_cm": [240, 270, 320, 340, 540, 1320, 1340, 1350, 1550, 1580, 3040, 3150, 3190, 3230], "gas's_bonds_Å": [1.082, 1.083, 1.088, 1.091], "nearest_contacts_Å": "H···H 1.89, H···O 2.31, H···N 2.31, H···H 2.42, H···O 2.42, H···O 2.46", "gas's_Bader_charge": 0.0, "from_its_centre_to_the_untouched_film's_nearest_atom_Å": 2.04, "film's_largest_move_Å": "H 0.26", "film's_strain_energy_eV": 0.17, "film's_bonds_changed": "none", "gas's_atoms_from_its_centre_Å": "C 0.00 0.00 0.00; H 0.67 -0.84 -0.19; H 0.50 0.71 0.64; H -0.90 -0.34 0.51; H -0.27 0.47 -0.94", "film's_atoms_within_4_Å_of_that_centre": "H -1.38 -0.96 -1.48; O 0.92 -1.13 2.24; O 1.47 2.10 -1.36; C -1.25 -1.99 -1.79; H -0.19 -2.10 -2.07; O -1.10 2.63 -0.92; O -0.42 -3.00 0.93; Si 0.44 3.09 -0.57; N 0.96 2.94 1.06; Si -1.56 -3.01 -0.23; Si 0.23 -2.62 2.37; H -1.23 1.84 2.85; O -2.81 -2.29 0.61; H 1.03 0.12 -3.57; Si 2.16 -0.48 3.05; H 0.40 3.49 1.72; Si 2.47 2.54 1.83"}}, "barrier_to_diffusion_eV": {"r²SCAN+rVV10": 0.88, "rev-vdW-DF2": 0.95, "PBE0-D3(BJ)": 0.85, "r²SCAN": 0.88}, "the_step_across_that_top_in_r²SCAN+rVV10": {"gas's_move_Å": 4.9, "film's_largest_move_Å": 0.1, "smallest_ring_found_that_the_gas_passes_through": "Si₈CN₂O₅", "top_above_the_minima_on_its_two_sides,_at_the_relaxations'_settings_eV": [0.77, 0.8]}}, "cell 2": {"search": "The potential tried 72 windows and relaxed 27 hops among 30 sites, in 24,892 force calls. The path repeats after 11.8 Å. DFT was run at 2 of its 4 tops, and at 1 of rival paths.", "highest_top": {"energy_above_the_free_gas_eV": {"r²SCAN+rVV10": 1.24, "rev-vdW-DF2": 1.41, "PBE0-D3(BJ)": 1.13, "r²SCAN": 1.52}, "r²SCAN+rVV10": {"it_is": "a converged saddle", "zero-point_energy_above_the_free_gas's_eV": 0.13, "gas's_wavenumbers_per_cm": [150, 290, 380, 410, 570, 1320, 1330, 1360, 1550, 1570, 3040, 3150, 3210, 3360], "gas's_bonds_Å": [1.069, 1.083, 1.086, 1.092], "nearest_contacts_Å": "H···H 1.84, H···H 1.98, H···H 1.99, H···O 2.10, H···H 2.24, H···N 2.28", "gas's_Bader_charge": -0.01, "from_its_centre_to_the_untouched_film's_nearest_atom_Å": 1.74, "film's_largest_move_Å": "H 0.75", "film's_strain_energy_eV": 0.43, "film's_bonds_changed": "none", "gas's_atoms_from_its_centre_Å": "C 0.00 0.00 0.00; H -0.26 -0.74 0.73; H 1.07 0.19 0.05; H -0.55 0.91 0.22; H -0.27 -0.35 -0.99", "film's_atoms_within_4_Å_of_that_centre": "H 0.33 1.63 -1.39; H -2.05 -1.13 0.55; H 1.33 -1.34 -1.65; H 0.86 1.12 2.08; N 1.19 1.42 -1.89; N 0.15 0.68 2.64; N -2.03 -2.08 0.18; O -0.66 -1.96 2.39; Si 0.35 -0.95 3.12; H 1.14 -3.08 0.31; C 1.16 -2.11 -2.41; O 1.88 2.88 0.12; Si -1.11 -3.06 1.28; N -1.96 -1.34 -2.66; Si 2.46 2.40 -1.33; O 1.86 -1.48 2.87; H 1.05 -3.06 -1.86; Si -2.73 -2.23 -1.35; Si -0.35 -1.66 -3.38; Si 0.98 1.17 -3.54; Si -1.00 1.62 3.46; C 0.47 -3.87 0.69"}}, "barrier_to_diffusion_eV": {"r²SCAN+rVV10": 1.62, "rev-vdW-DF2": 1.78, "PBE0-D3(BJ)": 1.53, "r²SCAN": 1.64}, "the_step_across_that_top_in_r²SCAN+rVV10": {"gas's_move_Å": 5.2, "film's_largest_move_Å": 0.1, "smallest_ring_found_that_the_gas_passes_through": "Si₉N₆O₃", "top_above_the_minima_on_its_two_sides,_at_the_relaxations'_settings_eV": [1.65, 1.16]}}, "cell 3": {"search": "The potential tried 71 windows and relaxed 14 hops among 28 sites, in 18,226 force calls. The path repeats after 11.6 Å. DFT was run at 2 of its 4 tops, and at 1 of rival paths.", "highest_top": {"energy_above_the_free_gas_eV": {"r²SCAN+rVV10": 1.5, "rev-vdW-DF2": 1.64, "PBE0-D3(BJ)": 1.36, "r²SCAN": 1.81}, "r²SCAN+rVV10": {"it_is": "a converged saddle", "zero-point_energy_above_the_free_gas's_eV": 0.13, "gas's_wavenumbers_per_cm": [210, 290, 400, 500, 570, 1290, 1330, 1360, 1550, 1580, 3020, 3140, 3180, 3270], "gas's_bonds_Å": [1.079, 1.081, 1.09, 1.091], "nearest_contacts_Å": "H···H 1.79, H···H 2.05, H···N 2.15, H···Si 2.18, H···H 2.24, H···O 2.25", "gas's_Bader_charge": 0.01, "from_its_centre_to_the_untouched_film's_nearest_atom_Å": 1.66, "film's_largest_move_Å": "H 1.50", "film's_strain_energy_eV": 0.73, "film's_bonds_changed": "none", "gas's_atoms_from_its_centre_Å": "C 0.00 0.00 0.00; H 1.01 0.37 -0.02; H -0.25 -0.69 -0.80; H -0.62 0.89 -0.09; H -0.11 -0.55 0.94", "film's_atoms_within_4_Å_of_that_centre": "H 0.89 -1.14 -2.10; Si -1.98 0.28 1.68; H 0.54 0.52 -2.51; O -0.72 1.10 2.34; N -2.62 -0.52 0.33; C 1.31 -0.25 -2.56; H -2.97 0.10 -0.40; H 0.61 -0.95 2.82; N 3.15 0.29 0.16; Si 2.72 0.42 -1.60; Si 2.74 -0.90 1.38; O 2.32 -2.25 0.48; O 2.26 1.98 -1.71; C 1.64 -0.61 2.99; O -2.00 -2.56 -1.27; O -2.78 1.68 1.44; Si -2.95 -2.13 -0.04; O -2.23 -0.84 2.86"}}, "barrier_to_diffusion_eV": {"r²SCAN+rVV10": 1.87, "rev-vdW-DF2": 2.0, "PBE0-D3(BJ)": 1.75, "r²SCAN": 1.91}, "the_step_across_that_top_in_r²SCAN+rVV10": {"gas's_move_Å": 3.5, "film's_largest_move_Å": 1.9, "smallest_ring_found_that_the_gas_passes_through": "Si₉C₂N₄O₃", "top_above_the_minima_on_its_two_sides,_at_the_relaxations'_settings_eV": [1.58, 0.17]}}, "cell 4": {"search": "The potential tried 72 windows and relaxed 34 hops among 44 sites, in 21,346 force calls. The path repeats after 11.8 Å. DFT was run at 1 of its 4 tops, and at 3 of rival paths.", "highest_top": {"energy_above_the_free_gas_eV": {"r²SCAN+rVV10": 0.32, "rev-vdW-DF2": 0.5, "PBE0-D3(BJ)": 0.29, "r²SCAN": 0.58}, "r²SCAN+rVV10": {"it_is": "a converged saddle", "zero-point_energy_above_the_free_gas's_eV": 0.11, "gas's_wavenumbers_per_cm": [190, 250, 260, 330, 530, 1320, 1330, 1350, 1540, 1580, 3030, 3140, 3170, 3230], "gas's_bonds_Å": [1.081, 1.086, 1.09, 1.091], "nearest_contacts_Å": "H···H 1.88, H···O 2.13, H···O 2.40, H···O 2.49, H···Si 2.55, H···Si 2.77", "gas's_Bader_charge": 0.02, "from_its_centre_to_the_untouched_film's_nearest_atom_Å": 2.29, "film's_largest_move_Å": "O 0.22", "film's_strain_energy_eV": 0.13, "film's_bonds_changed": "none", "gas's_atoms_from_its_centre_Å": "C 0.00 0.00 0.00; H -1.01 0.20 -0.34; H -0.03 -0.66 0.87; H 0.48 0.92 0.30; H 0.56 -0.46 -0.82", "film's_atoms_within_4_Å_of_that_centre": "H 2.31 0.52 0.46; O -1.38 -2.30 -0.43; O -1.51 2.44 0.37; C 2.97 -0.23 0.89; O 0.96 2.96 -0.05; Si -0.50 3.02 -0.77; O -0.36 2.29 -2.27; Si -0.15 -3.31 -0.15; H 2.68 -0.37 1.94; N 1.60 -2.93 0.08; O -2.77 -1.27 1.40; Si -2.91 -1.81 -0.15; Si 3.03 -1.85 0.03; O -3.48 -0.73 -1.23"}}, "barrier_to_diffusion_eV": {"r²SCAN+rVV10": 0.67, "rev-vdW-DF2": 0.85, "PBE0-D3(BJ)": 0.66, "r²SCAN": 0.71}, "the_step_across_that_top_in_r²SCAN+rVV10": {"gas's_move_Å": 7.1, "film's_largest_move_Å": 0.0, "smallest_ring_found_that_the_gas_passes_through": "Si₁₁C₂N₂O₇", "top_above_the_minima_on_its_two_sides,_at_the_relaxations'_settings_eV": [0.66, 0.65]}}, "cell 5": {"search": "The potential tried 71 windows and relaxed 15 hops among 27 sites, in 17,011 force calls. The path repeats after 11.4 Å. DFT was run at 1 of its 2 tops, and at 1 of rival paths.", "highest_top": {"energy_above_the_free_gas_eV": {"r²SCAN+rVV10": 2.99, "rev-vdW-DF2": 3.11, "PBE0-D3(BJ)": 2.94, "r²SCAN": 3.31}, "r²SCAN+rVV10": {"it_is": "a converged saddle", "zero-point_energy_above_the_free_gas's_eV": 0.18, "gas's_wavenumbers_per_cm": [280, 340, 440, 610, 680, 1340, 1360, 1390, 1570, 1600, 3070, 3200, 3210, 3300], "gas's_bonds_Å": [1.074, 1.077, 1.083, 1.084], "nearest_contacts_Å": "H···O 1.96, H···O 2.07, H···O 2.13, H···O 2.17, H···O 2.32, H···Si 2.38", "gas's_Bader_charge": 0.0, "from_its_centre_to_the_untouched_film's_nearest_atom_Å": 1.83, "film's_largest_move_Å": "H 1.43", "film's_strain_energy_eV": 1.51, "film's_bonds_changed": "none", "gas's_atoms_from_its_centre_Å": "C 0.00 0.00 0.00; H 0.50 0.37 -0.88; H -0.74 -0.69 -0.38; H -0.50 0.76 0.59; H 0.74 -0.42 0.65", "film's_atoms_within_4_Å_of_that_centre": "O 1.33 -2.17 -0.01; O -1.76 1.64 -0.94; O 1.08 2.34 -0.31; O -1.24 -1.97 1.17; Si -0.45 2.63 -0.88; Si 0.04 -2.85 0.73; O 2.93 0.28 0.38; Si 2.59 1.79 -0.18; Si -2.61 -1.20 1.50; N -3.31 -0.24 0.25; Si -3.09 1.45 0.02; O -2.38 -0.25 2.81; O -0.96 3.57 0.35; O -0.09 2.60 2.77; O -0.42 -3.82 -0.50; Si 2.73 -2.71 -0.62; Si -1.40 3.20 1.87"}}, "barrier_to_diffusion_eV": {"r²SCAN+rVV10": 3.37, "rev-vdW-DF2": 3.5, "PBE0-D3(BJ)": 3.36, "r²SCAN": 3.44}, "the_step_across_that_top_in_r²SCAN+rVV10": {"gas's_move_Å": 7.9, "film's_largest_move_Å": 0.4, "smallest_ring_found_that_the_gas_passes_through": "Si₇N₂O₅", "top_above_the_minima_on_its_two_sides,_at_the_relaxations'_settings_eV": [3.38, 3.39]}}}, "run_times": ["r²SCAN+rVV10 relaxation and vibrations of the free gas, in VASP (5 atoms): 632 s on 16 vCPUs (Intel Xeon).", "single points in r²SCAN+rVV10, then rev-vdW-DF2, then r²SCAN, then PBE0-D3(BJ), in VASP, 16 runs (5 to 127 atoms): 166 to 2,022 s each on 16 vCPUs (AMD EPYC, Intel Xeon).", "r²SCAN+rVV10 relaxation of the film alone, in VASP, 8 runs (122 atoms): 182 to 562 s each on 16 vCPUs (AMD EPYC, Intel Xeon).", "the search for sites and paths with the learned potential PET-MAD-S 1.6, 5 runs (127 atoms): 2,886 to 4,797 s each on 16 vCPUs (AMD EPYC).", "r²SCAN+rVV10 relaxation of the gas at a site, in VASP, 16 runs (127 atoms): 157 to 427 s each on 16 vCPUs (AMD EPYC, Intel Xeon).", "r²SCAN+rVV10 search for the saddle at a top, in VASP, 14 runs (127 atoms): 296 to 670 s each on 16 vCPUs (AMD EPYC, Intel Xeon).", "r²SCAN+rVV10 relaxations from both sides of the highest top, in VASP, 5 runs (127 atoms): 1,112 to 2,556 s each on 16 vCPUs (AMD EPYC, Intel Xeon).", "single points in r²SCAN+rVV10, in VASP, 10 runs (122 atoms): 232 to 424 s each on 16 vCPUs (AMD EPYC, Intel Xeon).", "r²SCAN+rVV10 vibrations of the gas in the held film, in VASP, 10 runs (127 atoms): 1,101 to 2,093 s each on 16 vCPUs (AMD EPYC, Intel Xeon)."]}